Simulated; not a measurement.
{"formula": "Mg2SnO4", "space_group": "Fd-3m", "property": "lattice thermal conductivity", "of": {"temperature_K": 300}, "method": {"name": "the phonons' Boltzmann equation with three-phonon, four-phonon and isotope scattering, and wave-like tunnelling between branches, on forces from r²SCAN", "program": "The DFT code, phono3py 4.13 and FourPhonon 1.3, with our own scripts for the force constants", "known_error": "In our test of r²SCAN near 300 K on 44 crystals that are bonded in three dimensions, it lay typically 13% above single crystals' measured values and 50% above polycrystals', and one in ten was off by a factor of 2."}, "notes": ["The conductivity is a mean over directions, for the perfect lattice as it is at 0 K, whether or not that survives to this temperature.", "The force constants were fitted to the forces in 44 randomly displaced supercells, with Born charges found by perturbation theory with r²SCAN.", "The strongest bonds set the cubic forces' share, which says little of a loosely held atom.", "The carriers' medians are weighted by the heat that each mode carries, and that of the free path needn't be the product of the other two. These medians follow whichever modes still carry the heat, so more scattering can raise them.", "Branches are counted from the lowest at each wavevector.", "The phonons' mesh has 729 wavevectors, and a listed mode's share of the heat is that of all its equivalent wavevectors together. The modes nearest Γ also stand for the longer waves that the mesh misses, so their shares, and those of the lowest frequencies, depend on the mesh.", "Tunnelling between branches is in the conductivity, and is left out of the shares of the heat and of the medians.", "The crystal is taken as perfectly ordered, and any mixing of its elements on one kind of site, as in a solid solution, would usually lower the conductivity, and greatly if their masses differ widely.", "Wavevectors q are in the reciprocal axes of the conventional cell.", "The values leave out spin–orbit coupling.", "The remaining notes are on the crystal's structure and ground state.", "The gap in r²SCAN is typically 20 to 30% too narrow, by our tests."], "caution": "The crystal's structure or ground state is in some doubt; see the notes after the results.", "values": {"conductivity_W_per_m_K": 28, "isotopically_pure_conductivity_W_per_m_K": 29, "conductivity_in_100_nm_grains_W_per_m_K": 13, "frequency_below_which_heat_is_carried_in_100_nm_grains_cm-1": {"50%": 117, "90%": 312}, "percent_of_heat_by_the_lowest_three_branches_in_100_nm_grains": 59, "lattice_thermal_diffusivity_mm2_per_s": 10, "isochoric_heat_capacity_MJ_per_m3_K": 2.73, "heat_carriers": {"median_free_path_nm": 140, "median_speed_km_per_s": 4.1, "median_lifetime_ps": 29, "percent_of_heat_capacity_that_carries_half_the_heat": 0.76}, "frequency_below_which_heat_is_carried_cm-1": {"50%": 79, "90%": 252}, "percent_of_heat_by_frequency_cm-1": {"0 to 50": 16, "50 to 100": 46, "100 to 150": 20, "150 to 200": 4, "200 to 250": 4, "250 to 300": 5, "300 to 350": 3, "over 350": 3}, "percent_of_heat_by_branch": {"1": 22, "2": 33, "3": 24, "4": 1, "5": 2, "6": 2, "7 to 42": 16}, "modes_that_carry_the_most_heat": [{"branch": 3, "at": "q = (1/9, 1/9, 1/9)", "equivalent_wavevectors": 8, "frequency_cm-1": 58, "speed_km_per_s": 7.6, "lifetime_ps": 98, "percent_of_heat": 10.8}, {"branch": 2, "at": "q = (2/9, 0, 0)", "equivalent_wavevectors": 6, "frequency_cm-1": 40, "speed_km_per_s": 4.5, "lifetime_ps": 190, "percent_of_heat": 5.3}, {"branch": 1, "at": "q = (2/9, 0, 0)", "equivalent_wavevectors": 6, "frequency_cm-1": 40, "speed_km_per_s": 4.5, "lifetime_ps": 190, "percent_of_heat": 5.3}, {"branch": 2, "at": "q = (1/3, 1/9, 1/9)", "equivalent_wavevectors": 24, "frequency_cm-1": 61, "speed_km_per_s": 4.1, "lifetime_ps": 69, "percent_of_heat": 4.7}, {"branch": 2, "at": "q = (2/9, 2/9, 0)", "equivalent_wavevectors": 12, "frequency_cm-1": 56, "speed_km_per_s": 4.4, "lifetime_ps": 100, "percent_of_heat": 4.6}, {"branch": 3, "at": "q = (1/3, 1/9, 1/9)", "equivalent_wavevectors": 24, "frequency_cm-1": 101, "speed_km_per_s": 6.6, "lifetime_ps": 21, "percent_of_heat": 3.7}, {"branch": 2, "at": "q = (1/3, 1/3, 1/9)", "equivalent_wavevectors": 24, "frequency_cm-1": 80, "speed_km_per_s": 4.3, "lifetime_ps": 41, "percent_of_heat": 2.7}, {"branch": 3, "at": "q = (2/9, 2/9, 0)", "equivalent_wavevectors": 12, "frequency_cm-1": 89, "speed_km_per_s": 6.8, "lifetime_ps": 27, "percent_of_heat": 2.7}], "heat_capacity_weighted_anharmonic_linewidth_percent_of_frequency": 1.1, "cubic_forces_at_classical_thermal_displacements_percent_of_harmonic": 17, "four_phonon_percent_of_heat_carrying_phonons_scattering": 3, "tunnelling_percent_of_conductivity": 4}, "structure": {"origin_choice": 2, "cell": {"a": 8.572}, "sites": [["Mg", "16c", 0, 0, 0], ["Sn", "8b", 0.375, 0.375, 0.375], ["O", "32e", 0.2424, 0.2424, 0.2424]], "relaxed_in": "r²SCAN", "starting_structure": "a calculated one from the Alexandria database"}, "ground_state": {"method": "r²SCAN", "program": "dft", "energy_above_hull_meV_per_atom": 37, "magnetic_order": "none"}, "notes_on_the_results": {"notes": ["The conductivity would be 3% higher without four-phonon scattering, and 1% lower in the relaxation-time approximation.", "Our own correction for the longest sound waves, which phono3py's mesh samples poorly, gives 14% of the conductivity.", "The grains' walls are taken to scatter every phonon. The conductivity in grains includes 0.93 W/(m K) of tunnelling, which was calculated again with the walls' scattering added to the modes' widths.", "Tunnelling isn't calculated again for the mean values without four-phonon scattering and with one isotope of each element, but is held at 1.1 W/(m K).", "By the fitted force constants, the lowest optical mode at Γ is 151 cm⁻¹, with 86% of its kinetic energy on Sn and 14% on O; and the lowest mode of the waves that double the cell, at L, is 108 cm⁻¹, moving the atoms mostly across the wavevector, with 78% of its kinetic energy on Sn and 14% on O. A mode can be low because its atoms are heavy, so these shares needn't show which atom is held most loosely.", "A separate calculation of its harmonic spectrum, by frozen waves, found no imaginary mode at its own wavevectors.", "The remaining notes are on the crystal's structure and ground state.", "The crystal lies 37 meV per atom above another structure of this formula, one from Alexandria in space group P4_122."]}, "run_times": {"this_property": ["Drawing of randomly displaced supercells: 1 s on 4 vCPUs (AMD EPYC).", "r²SCAN single point, 30 runs: from 11 s (42 atoms, 4 k-points) to 23 s (70 atoms, 4 k-points) on 4 vCPUs (AMD EPYC), summing to 8.8 min.", "r²SCAN single point, 18 runs: from 8 s (56 atoms, 2×2×2 k-mesh) to 16 s (70 atoms, 12 k-points) on 16 vCPUs (AMD EPYC), summing to 3.1 min.", "r²SCAN DFPT permittivity and Born charges with their ground state (14 atoms, 5×5×5 k-mesh, further k-points of its own for the field's response): 11 s on 16 vCPUs (AMD EPYC).", "phono3py and FourPhonon, phonon Boltzmann transport with three-phonon scattering and randomly sampled four-phonon processes, after a fit of force constants to given forces (14 atoms, 729 three-phonon q-points): 1.9 min on 16 vCPUs (Intel Xeon).", "Together these used 2.0 vCPU-hours."]}}